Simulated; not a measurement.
{"formula": "LuB2C", "space_group": "Pbam", "property": "optical response and colour of a metal", "method": {"name": "r²SCAN", "program": "dft", "known_error": "In our tests on 21 metals, its reflectance near 633 nm missed the measured one by 4 percentage points in the median, but by 19 to 28 in copper, TiN and AuAl₂, and in an earlier test by 38 in VN."}, "notes": ["The spectrum is that of independent particles, without local fields or spin–orbit coupling. The free electrons' damping isn't calculated, but taken as 0.1 eV. The transitions between bands are smeared by 0.1 eV, and their lifetimes, which would smooth peaks and dips, are left out.", "A reflectance is a flat surface's at normal incidence, and the colour is that of its mirror reflection in daylight. They and ε are means over polarisations. The film is free-standing and has that mean ε, and the sunlight is AM1.5G. The sphere is far smaller than the wavelength, and a value for a range is a mean over photon energy.", "The lowest plasmon is taken as the first energy at which ε₁ rises through zero with an ε₂ under 2, or under 5 if that zero is sharp. The strongest peak of energy loss can lie far higher. Over 8 eV ε₁ often grazes zero, so the plasmon can be many eV wide, and another zero could have counted. Its energy hasn't been tested against measurement."], "values": {"unscreened_plasma_energy_of_free_electrons_eV": 4.15, "least_unscreened_plasma_energy_over_polarisations_eV": 3.39, "polarisation_of_plasmon_and_onset": "along c", "lowest_plasmon_eV": 18.96, "interband_onset_eV": null, "reflectance_percent": {"450 nm": 29, "550 nm": 35, "633 nm": 44, "650 nm": 46}, "permittivity_at_633_nm": {"ε1": -0.3, "ε2": 9.1}, "interband_ε2": {"0.5 eV": 33, "0.75 eV": 21, "1 eV": 13, "1.25 eV": 13, "1.5 eV": 11, "2 eV": 8.6, "3 eV": 5.5, "5 eV": 7.4}, "plasmonic_quality_−ε1/ε2_at_633_nm": 0.03, "colour_CIELAB": {"L*": 67, "a*": 6, "b*": 10, "C*": 12}, "sunlight_absorbed_by_an_opaque_piece_percent": 52, "daylight_through_a_10_nm_film_percent": 50, "width_of_hyperbolic_range_eV": 0.0, "absorption_of_a_small_sphere_in_water_um2_per_um3": {"400 to 700 nm": 24, "700 to 1350 nm": 8.9}, "mean_interband_ε2_from_800_to_2500_nm": 17}, "structure": {"cell": {"a": 6.664, "b": 6.769, "c": 3.576}, "sites": [["Lu", "4g", 0.1889, 0.193, 0], ["B", "4h", 0.0963, 0.9071, 0.5], ["B", "4h", 0.1531, 0.4674, 0.5], ["C", "4h", 0.041, 0.6782, 0.5]], "relaxed_in": "r²SCAN", "starting_structure": "a calculated one from the Materials Project"}, "ground_state": {"method": "r²SCAN", "program": "dft", "energy_above_hull_meV_per_atom": 0, "magnetic_order": "none"}, "notes_on_the_results": {"notes": ["The free electrons' plasma energy is 4.15 eV (3.9 along a, 3.4 along b and 5.0 along c). The plasmon is given for light polarised along c, where the crystal conducts best. That polarisation's ε₁ first rises through zero at 2.49 eV, but with an ε₂ of 5.2 that is too damped to count as a plasmon. The lowest zero that is sharp, or has little loss, is the plasmon at 18.96 eV.", "Up to 8 eV, the mean ε₂ of the transitions between bands has a local peak of 8.1 at 5.2 eV. For light polarised along c, the ε₂ of the transitions between bands is already over 1 at 0.3 eV, the lowest energy that is looked at, so no onset is given. A clear window, in which it stays under 1 just above the plasmon, is looked for only where the plasmon lies under 5 eV.", "At 633 nm, by axis, ε is 2.5 + 8.6i along a, 0.68 + 13i along b and −4.1 + 6.1i along c. Depending on the polarisation, it reflects 35% along a, 45% along b and 53% along c, a contrast of 18 points.", "Between 0.5 and 5 eV, a small sphere of it in water absorbs with its most prominent peak at 2.20 eV, where its cross-section for each volume is 26 μm² per μm³ and ε is −1.8 + 5.4i for the polarisation that absorbs most. The sphere's plasmon needs ε₁ near −3.5 and a small ε₂.", "From 0.82 eV to 2.48 eV, ε₁ is negative for one polarisation and positive for another. But to count as hyperbolic it has to be larger in size than ε₂ in both, and no such range is 0.05 eV wide. Within that stretch it comes nearest at 1.13 eV, where ε is −4.1 + 13i along a, 8.0 + 14i along b and −22 + 15i along c."]}, "run_times": {"this_property": ["r²SCAN single point with independent-particle optics (16 atoms, 360 k-points, 75 empty bands): 33 min on 4 vCPUs (AMD EPYC)."]}}